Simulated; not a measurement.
{"formula": "Tl5AsSe", "space_group": "P2_1/m", "property": "plasma frequency and Fermi velocity", "method": {"name": "r²SCAN+rVV10", "program": "The DFT code and BoltzTraP2 26.3.1", "known_error": "In our tests on 28 metals, its plasma frequencies missed the measured ones by 13% in the median and were mostly too high, most of all in the magnets Fe and FeSn, at 1.7 and 2.6 times the measured."}, "notes": ["BoltzTraP2 interpolated the bands from 372 irreducible k-points. The sums over the Fermi surface are at 300 K, without spin–orbit coupling. The plasma frequency is Drude's, unscreened. All electrons are taken to have one mean free path λ, which isn't calculated. Correlations that make electrons heavier are left out."], "structure": {"cell": {"a": 7.923, "b": 4.279, "c": 12.578, "beta": 88.86}, "sites": [["Tl", "2e", 0.0527, 0.25, 0.1712], ["Tl", "2e", 0.3196, 0.25, 0.8014], ["Tl", "2e", 0.3767, 0.25, 0.3871], ["Tl", "2e", 0.7097, 0.25, 0.9777], ["Tl", "2e", 0.8283, 0.25, 0.4104], ["As", "2e", 0.4375, 0.25, 0.1529], ["Se", "2e", 0.8983, 0.25, 0.6427]], "relaxed_in": "r²SCAN+rVV10", "starting_structure": "a calculated one from the Alexandria database"}, "values": {"plasma_frequency_eV": 1.7, "rms_fermi_velocity_1e5_m_per_s": 4.49, "resistivity_times_mean_free_path_1e-16_ohm_m2": 80.7, "lowest_plasma_frequency_eV": 1.56, "highest_plasma_frequency_eV": 1.84, "resistivity_times_mean_free_path_along_best_axis_1e-16_ohm_m2": 70.9, "resistivity_times_mean_free_path_along_worst_axis_1e-16_ohm_m2": 90.4}, "ground_state": {"method": "r²SCAN+rVV10", "program": "dft", "energy_above_hull_meV_per_atom": 29, "magnetic_order": "none"}, "notes_on_the_results": {"notes": ["The plasma frequency is 1.84 eV along b, 1.69 at 5° from a and 1.56 at 5° from the normal to the ab plane, with a root mean square of 1.70. On their own k-mesh, these sums have 0.17 states per eV and atom at the Fermi level.", "The resistivity times λ is 70.9 × 10⁻¹⁶ Ω m² along b, 83.4 at 21° from a and 90.4 at 10° from [10−1], with a harmonic mean of 80.7."]}, "run_times": {"this_property": ["r²SCAN+rVV10 single point with band energies, 5 runs (14 atoms, 120 k-points): from 12 s (bands at 55 k-points) to 58 s (bands at 372 k-points) on 16 vCPUs, summing to 2.9 min.", "BoltzTraP2, band interpolation and Boltzmann transport, 3 runs (14 atoms): from 2 s (4 bands, 55 irreducible k-points) to 3 s (5 bands, 372 irreducible k-points) on 4 vCPUs (Intel Xeon), summing to 7 s.", "Together these used 47 vCPU-minutes."]}}